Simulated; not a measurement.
{"series": "On HfF₄(100), a reagent hands one Cl to one Hf atom, and leaves with one of the surface's halogen atoms", "what_changes": "the reagent", "about": "These values are gathered from the members' own records, and the series may have further members that aren't given here. A pair of members is compared in the methods that have both. The methods disagree on it if two put it in opposite orders, each by more than any stated margin, and it's otherwise too close to tell if one is within that margin. Signs are counted likewise. A percentage is null where the mean size is within the margin. Agreement between methods doesn't show that they're right.", "quantities": [{"quantity": "the barrier from the lowest earlier minimum on the surface to the saddle, in eV", "methods_and_checks": ["A model of a step in thermal atomic layer etching. Materials and reagents are varied systematically, so this pair needn't be a known or workable etch. A star marks what is bound to the surface. Each gas is the one written molecule, though some would condense or form dimers, as those of Al and Ga do strongly. Plane-wave PAW DFT on slabs in the DFT code, with no zero-point terms. A learned potential proposed the structures, r²SCAN+rVV10 converged them, and any other method is a single point on those. This sort missed our check against the temperatures at which chlorosilanes begin to exchange Cl for F on fluoride powders, which tests only an order. Over 14 cases, the path's highest point over the free reagent in r²SCAN+rVV10 put 16 of 22 like pairs (73%) in the measured order, where the mark was 75% and chance gives 50%. No other reagent or sort of surface was tested. Si(CH₃)₄, which doesn't react, lay above SiCl₄ on 5 of the 5 fluorides that have both values, where the mark was 5 of 6. No single step's measured barrier was found. RPBE has no dispersion term, so can put a state that dispersion binds, as it does a large adsorbed molecule, far too high. The methods' agreement is therefore also counted without it. A search with twice the effort and another seed led DFT to a highest saddle or a product over 0.1 eV lower in 8 of 28 repeated cases (by up to 1.19 eV), and to another sort of outcome in 3. On bare oxides alone, it found a lower one in 4 of 7. "], "members": [{"member": "AlCl(CH₃)₂", "note": "F* + AlCl(CH₃)₂ → Cl* + AlF(CH₃)₂. Al goes to a terminal F of the same Hf atom. The Al–F bond is already made at the path's start, and its forming may have a barrier. In r²SCAN+rVV10 this path's own products lie 1.6 eV above the saddle.", "r²SCAN+rVV10": 0.29, "HSE06-D3(BJ)": 0.29, "rev-vdW-DF2": 0.22, "RPBE": 0.16, "ωB97M-V": 0.23}, {"member": "AlCl₂(CH₃)", "note": "F* + AlCl₂(CH₃) → Cl* + AlFCl(CH₃). Al goes to a terminal F of the same Hf atom. In r²SCAN+rVV10 this path's own products lie 1.5 eV above the saddle. Its own record lists a doubt.", "r²SCAN+rVV10": 0.29, "HSE06-D3(BJ)": 0.29, "rev-vdW-DF2": 0.25, "RPBE": 0.28, "ωB97M-V": 0.26}, {"member": "AlCl₃", "note": "F* + AlCl₃ → Cl* + AlFCl₂. Al goes to a terminal F of the same Hf atom. In r²SCAN+rVV10 this path's own products lie 1.5 eV above the saddle.", "r²SCAN+rVV10": 0.33, "HSE06-D3(BJ)": 0.33, "rev-vdW-DF2": 0.34, "RPBE": 0.34, "ωB97M-V": 0.34}, {"member": "BCl₃", "note": "F* + BCl₃ → Cl* + BFCl₂. B goes to a terminal F of the same Hf atom.", "r²SCAN+rVV10": 0.29, "HSE06-D3(BJ)": 0.27, "rev-vdW-DF2": 0.25, "RPBE": 0.14, "ωB97M-V": 0.28}, {"member": "BF₂Cl", "note": "No reliable value was found."}, {"member": "CCl₄", "note": "F* + CCl₄ → Cl* + CFCl₃. C goes to a terminal F of the same Hf atom. On its way CCl₃ is held as a cation, with a Bader charge of +0.9. In r²SCAN+rVV10 this path's own products lie 0.2 eV above the saddle.", "r²SCAN+rVV10": 0.45, "HSE06-D3(BJ)": 0.55, "rev-vdW-DF2": 0.52, "RPBE": 0.6, "ωB97M-V": 0.64}, {"member": "GaCl₃", "note": "F* + GaCl₃ → Cl* + GaFCl₂. Ga goes to a terminal F of the same Hf atom. The Ga–F bond is already made at the path's start, and its forming may have a barrier. In r²SCAN+rVV10 this path's own products lie 1.5 eV above the saddle.", "r²SCAN+rVV10": 0.45, "HSE06-D3(BJ)": 0.49, "rev-vdW-DF2": 0.46, "RPBE": 0.54, "ωB97M-V": 0.43}, {"member": "GeCl₄", "note": "F* + GeCl₄ → Cl* + GeFCl₃. Ge goes to a terminal F of the same Hf atom. In r²SCAN+rVV10 this path's own products lie 0.3 eV above the saddle.", "r²SCAN+rVV10": 0.67, "HSE06-D3(BJ)": 0.7, "rev-vdW-DF2": 0.64, "RPBE": 0.67, "ωB97M-V": 0.73}, {"member": "HCl", "note": "F* + HCl → Cl* + HF. H goes to a terminal F of the same Hf atom. In r²SCAN+rVV10 this path's own products lie 0.4 eV above the saddle.", "r²SCAN+rVV10": 0.59, "HSE06-D3(BJ)": 0.59, "rev-vdW-DF2": 0.54, "RPBE": 0.36, "ωB97M-V": 0.67}, {"member": "NbCl₅", "note": "F* + NbCl₅ → Cl* + NbFCl₄. Nb goes to a terminal F of the same Hf atom. The Nb–F bond is already made at the path's start, and its forming may have a barrier. In r²SCAN+rVV10 this path's own products lie 0.9 eV above the saddle.", "r²SCAN+rVV10": 0.42, "HSE06-D3(BJ)": 0.38, "rev-vdW-DF2": 0.38, "RPBE": 0.25, "ωB97M-V": 0.4}, {"member": "SOCl₂", "note": "F* + SOCl₂ → Cl* + SOFCl. S goes to a terminal F of the same Hf atom. In r²SCAN+rVV10 this path's own products lie 0.2 eV above the saddle. No path was converged up to one of its minima, so a higher saddle may lie there. In r²SCAN+rVV10 another proposed path, which wasn't followed, has a saddle 0.2 eV lower. Its own record lists a doubt.", "r²SCAN+rVV10": 1.22, "HSE06-D3(BJ)": 1.33, "rev-vdW-DF2": 1.06, "RPBE": 0.88, "ωB97M-V": 1.29}, {"member": "SiCl(CH₃)₃", "note": "F* + SiCl(CH₃)₃ → Cl* + SiF(CH₃)₃. Si goes to a terminal F of the same Hf atom.", "r²SCAN+rVV10": 1.0, "HSE06-D3(BJ)": 1.0, "rev-vdW-DF2": 0.95, "RPBE": 0.85, "ωB97M-V": 0.99}, {"member": "SiCl₂(CH₃)₂", "note": "F* + SiCl₂(CH₃)₂ → Cl* + SiFCl(CH₃)₂. Si goes to a terminal F of the same Hf atom.", "r²SCAN+rVV10": 0.9, "HSE06-D3(BJ)": 0.9, "rev-vdW-DF2": 0.84, "RPBE": 0.82, "ωB97M-V": 0.91}, {"member": "SiCl₃(CH₃)", "note": "F* + SiCl₃(CH₃) → Cl* + SiFCl₂(CH₃). Si goes to a terminal F of the same Hf atom.", "r²SCAN+rVV10": 0.86, "HSE06-D3(BJ)": 0.85, "rev-vdW-DF2": 0.8, "RPBE": 0.8, "ωB97M-V": 0.87}, {"member": "SiCl₄", "note": "F* + SiCl₄ → Cl* + SiFCl₃. Si goes to a terminal F of the same Hf atom.", "r²SCAN+rVV10": 0.85, "HSE06-D3(BJ)": 0.83, "rev-vdW-DF2": 0.8, "RPBE": 0.8, "ωB97M-V": 0.86}, {"member": "SiHCl(CH₃)₂", "note": "F* + SiHCl(CH₃)₂ → Cl* + SiHF(CH₃)₂. Si goes to a terminal F of the same Hf atom.", "r²SCAN+rVV10": 0.85, "HSE06-D3(BJ)": 0.84, "rev-vdW-DF2": 0.8, "RPBE": 0.76, "ωB97M-V": 0.86}, {"member": "SnCl₄", "note": "F* + SnCl₄ → Cl* + SnFCl₃. Sn goes to a terminal F of the same Hf atom. The Sn–F bond is already made at the path's start, and its forming may have a barrier. In r²SCAN+rVV10 this path's own products lie 0.9 eV above the saddle.", "r²SCAN+rVV10": 0.46, "HSE06-D3(BJ)": 0.46, "rev-vdW-DF2": 0.47, "RPBE": 0.43, "ωB97M-V": 0.45}, {"member": "TiCl₄", "note": "F* + TiCl₄ → Cl* + TiFCl₃. Ti goes to a terminal F of the same Hf atom. The Ti–F bond is already made at the path's start, and its forming may have a barrier. In r²SCAN+rVV10 this path's own products lie 0.6 eV above the saddle. Its own record lists a doubt. Its saddle is very loose, or another motion's.", "r²SCAN+rVV10": 0.44, "HSE06-D3(BJ)": 0.41, "rev-vdW-DF2": 0.35, "RPBE": 0.26, "ωB97M-V": 0.4}, {"member": "WCl₆", "note": "F* + WCl₆ → Cl* + WFCl₅. W goes to a terminal F of the same Hf atom.", "r²SCAN+rVV10": 0.81, "HSE06-D3(BJ)": 0.83, "rev-vdW-DF2": 0.81, "RPBE": 0.82, "ωB97M-V": 0.71}], "agreement": {"margin": 0.03, "all methods but RPBE": {"on_each_member's_sign": {"agree": 18, "disagree": 0}, "on_each_pair's_order": {"agree": 131, "disagree": 0, "too_close_to_tell": 22}}, "all methods": {"on_each_member's_sign": {"agree": 18, "disagree": 0}, "on_each_pair's_order": {"agree": 120, "disagree": 6, "too_close_to_tell": 27}}, "HSE06-D3(BJ) against r²SCAN+rVV10": {"on_each_member's_sign": {"agree": 18, "disagree": 0}, "on_each_pair's_order": {"agree": 135, "disagree": 0, "too_close_to_tell": 18}, "mean_difference": 0.00944, "mean_absolute_difference_as_percent_of_the_mean_size": 3.8, "mean_absolute_difference_in_changes_between_members_as_percent_of_their_mean_size": 12.5}, "rev-vdW-DF2 against r²SCAN+rVV10": {"on_each_member's_sign": {"agree": 18, "disagree": 0}, "on_each_pair's_order": {"agree": 132, "disagree": 0, "too_close_to_tell": 21}, "mean_difference": -0.0383, "mean_absolute_difference_as_percent_of_the_mean_size": 8.0, "mean_absolute_difference_in_changes_between_members_as_percent_of_their_mean_size": 16.1}, "ωB97M-V against r²SCAN+rVV10": {"on_each_member's_sign": {"agree": 18, "disagree": 0}, "on_each_pair's_order": {"agree": 136, "disagree": 0, "too_close_to_tell": 17}, "mean_difference": 0.00833, "mean_absolute_difference_as_percent_of_the_mean_size": 6.7, "mean_absolute_difference_in_changes_between_members_as_percent_of_their_mean_size": 20.4}, "RPBE against r²SCAN+rVV10": {"on_each_member's_sign": {"agree": 18, "disagree": 0}, "on_each_pair's_order": {"agree": 121, "disagree": 6, "too_close_to_tell": 26}, "mean_difference": -0.0783, "mean_absolute_difference_as_percent_of_the_mean_size": 17.3, "mean_absolute_difference_in_changes_between_members_as_percent_of_their_mean_size": 41.5}}}, {"quantity": "the largest rise on the whole way from the reactants to the products, any desorption included, in eV", "methods_and_checks": ["A model of a step in thermal atomic layer etching. Materials and reagents are varied systematically, so this pair needn't be a known or workable etch. A star marks what is bound to the surface. Each gas is the one written molecule, though some would condense or form dimers, as those of Al and Ga do strongly. Plane-wave PAW DFT on slabs in the DFT code, with no zero-point terms. A learned potential proposed the structures, r²SCAN+rVV10 converged them, and any other method is a single point on those. This sort missed our check against the temperatures at which chlorosilanes begin to exchange Cl for F on fluoride powders, which tests only an order. Over 14 cases, the path's highest point over the free reagent in r²SCAN+rVV10 put 16 of 22 like pairs (73%) in the measured order, where the mark was 75% and chance gives 50%. No other reagent or sort of surface was tested. Si(CH₃)₄, which doesn't react, lay above SiCl₄ on 5 of the 5 fluorides that have both values, where the mark was 5 of 6. No single step's measured barrier was found. RPBE has no dispersion term, so can put a state that dispersion binds, as it does a large adsorbed molecule, far too high. The methods' agreement is therefore also counted without it. A search with twice the effort and another seed led DFT to a highest saddle or a product over 0.1 eV lower in 8 of 28 repeated cases (by up to 1.19 eV), and to another sort of outcome in 3. On bare oxides alone, it found a lower one in 4 of 7. "], "members": [{"member": "AlCl(CH₃)₂", "note": "F* + AlCl(CH₃)₂ → Cl* + AlF(CH₃)₂. Al goes to a terminal F of the same Hf atom. The Al–F bond is already made at the path's start, and its forming may have a barrier. In r²SCAN+rVV10 this path's own products lie 1.6 eV above the saddle. In r²SCAN+rVV10 it is the leaving molecule's desorption (with any later settling of the surface), after the exchange, from the most strongly bound state that a separate search found, into which no path was calculated. Along the path alone it's 1.87 eV.", "r²SCAN+rVV10": 2.06, "HSE06-D3(BJ)": 1.91, "rev-vdW-DF2": 1.6, "RPBE": 0.48, "ωB97M-V": 2.02}, {"member": "AlCl₂(CH₃)", "note": "F* + AlCl₂(CH₃) → Cl* + AlFCl(CH₃). Al goes to a terminal F of the same Hf atom. In r²SCAN+rVV10 this path's own products lie 1.5 eV above the saddle. Its own record lists a doubt.", "r²SCAN+rVV10": 2.05, "HSE06-D3(BJ)": 1.83, "rev-vdW-DF2": 1.53, "RPBE": 0.4, "ωB97M-V": 2.03}, {"member": "AlCl₃", "note": "F* + AlCl₃ → Cl* + AlFCl₂. Al goes to a terminal F of the same Hf atom. In r²SCAN+rVV10 this path's own products lie 1.5 eV above the saddle. In r²SCAN+rVV10 it is the leaving molecule's desorption (with any later settling of the surface), after the exchange, from the most strongly bound state that a separate search found, into which no path was calculated. Along the path alone it's 2.04 eV.", "r²SCAN+rVV10": 2.22, "HSE06-D3(BJ)": 2.0, "rev-vdW-DF2": 1.7, "RPBE": 0.53, "ωB97M-V": 2.18}, {"member": "BCl₃", "note": "F* + BCl₃ → Cl* + BFCl₂. B goes to a terminal F of the same Hf atom. In r²SCAN+rVV10 it is the leaving molecule's desorption (with any later settling of the surface), after the exchange, from the most strongly bound state that a separate search found, into which no path was calculated. Along the path alone it's 0.29 eV.", "r²SCAN+rVV10": 0.73, "HSE06-D3(BJ)": 0.58, "rev-vdW-DF2": 0.48, "RPBE": 0.68, "ωB97M-V": 0.72}, {"member": "BF₂Cl", "note": "F* + BF₂Cl → Cl* + BF₃. B goes to a terminal F of the same Hf atom. The B–F bond forms before the path's start. Any barrier on the way into that adduct is unknown. In r²SCAN+rVV10 this path's own products lie 0.3 eV above the saddle. In r²SCAN+rVV10 it is the leaving molecule's desorption (with any later settling of the surface), after the exchange, from the most strongly bound state that a separate search found, into which no path was calculated. Along the path alone it's 0.48 eV.", "r²SCAN+rVV10": 0.95, "HSE06-D3(BJ)": 0.64, "rev-vdW-DF2": 0.5, "RPBE": 0.67, "ωB97M-V": 0.88}, {"member": "CCl₄", "note": "F* + CCl₄ → Cl* + CFCl₃. C goes to a terminal F of the same Hf atom. On its way CCl₃ is held as a cation, with a Bader charge of +0.9. In r²SCAN+rVV10 this path's own products lie 0.2 eV above the saddle.", "r²SCAN+rVV10": 0.6, "HSE06-D3(BJ)": 0.55, "rev-vdW-DF2": 0.52, "RPBE": 1.28, "ωB97M-V": 0.64}, {"member": "GaCl₃", "note": "F* + GaCl₃ → Cl* + GaFCl₂. Ga goes to a terminal F of the same Hf atom. The Ga–F bond is already made at the path's start, and its forming may have a barrier. In r²SCAN+rVV10 this path's own products lie 1.5 eV above the saddle.", "r²SCAN+rVV10": 1.96, "HSE06-D3(BJ)": 1.83, "rev-vdW-DF2": 1.57, "RPBE": 0.69, "ωB97M-V": 1.95}, {"member": "GeCl₄", "note": "F* + GeCl₄ → Cl* + GeFCl₃. Ge goes to a terminal F of the same Hf atom. In r²SCAN+rVV10 this path's own products lie 0.3 eV above the saddle.", "r²SCAN+rVV10": 0.96, "HSE06-D3(BJ)": 0.92, "rev-vdW-DF2": 0.78, "RPBE": 1.29, "ωB97M-V": 0.98}, {"member": "HCl", "note": "F* + HCl → Cl* + HF. H goes to a terminal F of the same Hf atom. In r²SCAN+rVV10 this path's own products lie 0.4 eV above the saddle.", "r²SCAN+rVV10": 0.96, "HSE06-D3(BJ)": 0.75, "rev-vdW-DF2": 0.78, "RPBE": 0.51, "ωB97M-V": 0.88}, {"member": "NbCl₅", "note": "F* + NbCl₅ → Cl* + NbFCl₄. Nb goes to a terminal F of the same Hf atom. The Nb–F bond is already made at the path's start, and its forming may have a barrier. In r²SCAN+rVV10 this path's own products lie 0.9 eV above the saddle. In r²SCAN+rVV10 it is the leaving molecule's desorption (with any later settling of the surface), after the exchange, from the most strongly bound state that a separate search found, into which no path was calculated. Along the path alone it's 1.33 eV.", "r²SCAN+rVV10": 1.59, "HSE06-D3(BJ)": 1.46, "rev-vdW-DF2": 1.15, "RPBE": 0.58, "ωB97M-V": 1.61}, {"member": "SOCl₂", "note": "F* + SOCl₂ → Cl* + SOFCl. S goes to a terminal F of the same Hf atom. In r²SCAN+rVV10 this path's own products lie 0.2 eV above the saddle. No path was converged up to one of its minima, so a higher saddle may lie there. In r²SCAN+rVV10 another proposed path, which wasn't followed, has a saddle 0.2 eV lower. Its own record lists a doubt.", "r²SCAN+rVV10": 1.38, "HSE06-D3(BJ)": 1.33, "rev-vdW-DF2": 1.13, "RPBE": 1.12, "ωB97M-V": 1.4}, {"member": "SiCl(CH₃)₃", "note": "F* + SiCl(CH₃)₃ → Cl* + SiF(CH₃)₃. Si goes to a terminal F of the same Hf atom. In r²SCAN+rVV10 it is the leaving molecule's desorption (with any later settling of the surface), after the exchange, from the most strongly bound state that a separate search found, into which no path was calculated. Along the path alone it's 1.00 eV.", "r²SCAN+rVV10": 1.35, "HSE06-D3(BJ)": 1.27, "rev-vdW-DF2": 1.08, "RPBE": 1.06, "ωB97M-V": 1.38}, {"member": "SiCl₂(CH₃)₂", "note": "F* + SiCl₂(CH₃)₂ → Cl* + SiFCl(CH₃)₂. Si goes to a terminal F of the same Hf atom. In r²SCAN+rVV10 it is the leaving molecule's desorption (with any later settling of the surface), after the exchange, from the most strongly bound state that a separate search found, into which no path was calculated. Along the path alone it's 0.90 eV.", "r²SCAN+rVV10": 1.14, "HSE06-D3(BJ)": 1.08, "rev-vdW-DF2": 0.89, "RPBE": 1.19, "ωB97M-V": 1.18}, {"member": "SiCl₃(CH₃)", "note": "F* + SiCl₃(CH₃) → Cl* + SiFCl₂(CH₃). Si goes to a terminal F of the same Hf atom. In r²SCAN+rVV10 it is the leaving molecule's desorption (with any later settling of the surface), after the exchange, from the most strongly bound state that a separate search found, into which no path was calculated. Along the path alone it's 0.86 eV.", "r²SCAN+rVV10": 0.97, "HSE06-D3(BJ)": 0.89, "rev-vdW-DF2": 0.8, "RPBE": 1.32, "ωB97M-V": 0.98}, {"member": "SiCl₄", "note": "F* + SiCl₄ → Cl* + SiFCl₃. Si goes to a terminal F of the same Hf atom.", "r²SCAN+rVV10": 0.85, "HSE06-D3(BJ)": 0.83, "rev-vdW-DF2": 0.8, "RPBE": 1.44, "ωB97M-V": 0.86}, {"member": "SiHCl(CH₃)₂", "note": "F* + SiHCl(CH₃)₂ → Cl* + SiHF(CH₃)₂. Si goes to a terminal F of the same Hf atom. In r²SCAN+rVV10 it is the leaving molecule's desorption (with any later settling of the surface), after the exchange, from the most strongly bound state that a separate search found, into which no path was calculated. Along the path alone it's 0.90 eV.", "r²SCAN+rVV10": 1.23, "HSE06-D3(BJ)": 1.15, "rev-vdW-DF2": 0.98, "RPBE": 1.0, "ωB97M-V": 1.27}, {"member": "SnCl₄", "note": "F* + SnCl₄ → Cl* + SnFCl₃. Sn goes to a terminal F of the same Hf atom. The Sn–F bond is already made at the path's start, and its forming may have a barrier. In r²SCAN+rVV10 this path's own products lie 0.9 eV above the saddle.", "r²SCAN+rVV10": 1.36, "HSE06-D3(BJ)": 1.29, "rev-vdW-DF2": 1.07, "RPBE": 1.05, "ωB97M-V": 1.37}, {"member": "TiCl₄", "note": "F* + TiCl₄ → Cl* + TiFCl₃. Ti goes to a terminal F of the same Hf atom. The Ti–F bond is already made at the path's start, and its forming may have a barrier. In r²SCAN+rVV10 this path's own products lie 0.6 eV above the saddle. Its own record lists a doubt.", "r²SCAN+rVV10": 1.07, "HSE06-D3(BJ)": 0.98, "rev-vdW-DF2": 0.64, "RPBE": 0.96, "ωB97M-V": 1.01}, {"member": "WCl₆", "note": "F* + WCl₆ → Cl* + WFCl₅. W goes to a terminal F of the same Hf atom. In r²SCAN+rVV10 it is the leaving molecule's desorption (with any later settling of the surface), after the exchange, from the most strongly bound state that a separate search found, into which no path was calculated. Along the path alone it's 0.88 eV.", "r²SCAN+rVV10": 1.02, "HSE06-D3(BJ)": 1.04, "rev-vdW-DF2": 0.81, "RPBE": 1.39, "ωB97M-V": 1.04}], "agreement": {"margin": 0.03, "all methods but RPBE": {"on_each_member's_sign": {"agree": 19, "disagree": 0}, "on_each_pair's_order": {"agree": 142, "disagree": 9, "too_close_to_tell": 20}}, "all methods": {"on_each_member's_sign": {"agree": 19, "disagree": 0}, "on_each_pair's_order": {"agree": 38, "disagree": 115, "too_close_to_tell": 18}}, "HSE06-D3(BJ) against r²SCAN+rVV10": {"on_each_member's_sign": {"agree": 19, "disagree": 0}, "on_each_pair's_order": {"agree": 156, "disagree": 3, "too_close_to_tell": 12}, "mean_difference": -0.112, "mean_absolute_difference_as_percent_of_the_mean_size": 8.8, "mean_absolute_difference_in_changes_between_members_as_percent_of_their_mean_size": 17.1}, "rev-vdW-DF2 against r²SCAN+rVV10": {"on_each_member's_sign": {"agree": 19, "disagree": 0}, "on_each_pair's_order": {"agree": 142, "disagree": 8, "too_close_to_tell": 21}, "mean_difference": -0.297, "mean_absolute_difference_as_percent_of_the_mean_size": 23.1, "mean_absolute_difference_in_changes_between_members_as_percent_of_their_mean_size": 30.3}, "ωB97M-V against r²SCAN+rVV10": {"on_each_member's_sign": {"agree": 19, "disagree": 0}, "on_each_pair's_order": {"agree": 156, "disagree": 0, "too_close_to_tell": 15}, "mean_difference": -0.00368, "mean_absolute_difference_as_percent_of_the_mean_size": 2.4, "mean_absolute_difference_in_changes_between_members_as_percent_of_their_mean_size": 7.9}, "RPBE against r²SCAN+rVV10": {"on_each_member's_sign": {"agree": 19, "disagree": 0}, "on_each_pair's_order": {"agree": 42, "disagree": 113, "too_close_to_tell": 16}, "mean_difference": -0.358, "mean_absolute_difference_as_percent_of_the_mean_size": 47.2, "mean_absolute_difference_in_changes_between_members_as_percent_of_their_mean_size": 155.9}}}, {"quantity": "the saddle's energy from the gas, in eV", "methods_and_checks": ["A model of a step in thermal atomic layer etching. Materials and reagents are varied systematically, so this pair needn't be a known or workable etch. A star marks what is bound to the surface. Each gas is the one written molecule, though some would condense or form dimers, as those of Al and Ga do strongly. Plane-wave PAW DFT on slabs in the DFT code, with no zero-point terms. A learned potential proposed the structures, r²SCAN+rVV10 converged them, and any other method is a single point on those. This sort missed our check against the temperatures at which chlorosilanes begin to exchange Cl for F on fluoride powders, which tests only an order. Over 14 cases, the path's highest point over the free reagent in r²SCAN+rVV10 put 16 of 22 like pairs (73%) in the measured order, where the mark was 75% and chance gives 50%. No other reagent or sort of surface was tested. Si(CH₃)₄, which doesn't react, lay above SiCl₄ on 5 of the 5 fluorides that have both values, where the mark was 5 of 6. No single step's measured barrier was found. RPBE has no dispersion term, so can put a state that dispersion binds, as it does a large adsorbed molecule, far too high. The methods' agreement is therefore also counted without it. A search with twice the effort and another seed led DFT to a highest saddle or a product over 0.1 eV lower in 8 of 28 repeated cases (by up to 1.19 eV), and to another sort of outcome in 3. On bare oxides alone, it found a lower one in 4 of 7. "], "members": [{"member": "AlCl(CH₃)₂", "note": "F* + AlCl(CH₃)₂ → Cl* + AlF(CH₃)₂. Al goes to a terminal F of the same Hf atom. The Al–F bond is already made at the path's start, and its forming may have a barrier. In r²SCAN+rVV10 this path's own products lie 1.6 eV above the saddle.", "r²SCAN+rVV10": -1.56, "HSE06-D3(BJ)": -1.45, "rev-vdW-DF2": -1.23, "RPBE": -0.14, "ωB97M-V": -1.59}, {"member": "AlCl₂(CH₃)", "note": "F* + AlCl₂(CH₃) → Cl* + AlFCl(CH₃). Al goes to a terminal F of the same Hf atom. In r²SCAN+rVV10 this path's own products lie 1.5 eV above the saddle. Its own record lists a doubt.", "r²SCAN+rVV10": -1.48, "HSE06-D3(BJ)": -1.38, "rev-vdW-DF2": -1.1, "RPBE": 0.01, "ωB97M-V": -1.46}, {"member": "AlCl₃", "note": "F* + AlCl₃ → Cl* + AlFCl₂. Al goes to a terminal F of the same Hf atom. In r²SCAN+rVV10 this path's own products lie 1.5 eV above the saddle.", "r²SCAN+rVV10": -1.47, "HSE06-D3(BJ)": -1.38, "rev-vdW-DF2": -1.08, "RPBE": -0.05, "ωB97M-V": -1.45}, {"member": "BCl₃", "note": "F* + BCl₃ → Cl* + BFCl₂. B goes to a terminal F of the same Hf atom.", "r²SCAN+rVV10": -0.31, "HSE06-D3(BJ)": -0.24, "rev-vdW-DF2": -0.13, "RPBE": 0.68, "ωB97M-V": -0.33}, {"member": "BF₂Cl", "note": "No reliable value was found."}, {"member": "CCl₄", "note": "F* + CCl₄ → Cl* + CFCl₃. C goes to a terminal F of the same Hf atom. On its way CCl₃ is held as a cation, with a Bader charge of +0.9. In r²SCAN+rVV10 this path's own products lie 0.2 eV above the saddle.", "r²SCAN+rVV10": -0.18, "HSE06-D3(BJ)": 0.07, "rev-vdW-DF2": 0.14, "RPBE": 1.28, "ωB97M-V": 0.06}, {"member": "GaCl₃", "note": "F* + GaCl₃ → Cl* + GaFCl₂. Ga goes to a terminal F of the same Hf atom. The Ga–F bond is already made at the path's start, and its forming may have a barrier. In r²SCAN+rVV10 this path's own products lie 1.5 eV above the saddle.", "r²SCAN+rVV10": -0.92, "HSE06-D3(BJ)": -0.77, "rev-vdW-DF2": -0.52, "RPBE": 0.58, "ωB97M-V": -0.93}, {"member": "GeCl₄", "note": "F* + GeCl₄ → Cl* + GeFCl₃. Ge goes to a terminal F of the same Hf atom. In r²SCAN+rVV10 this path's own products lie 0.3 eV above the saddle.", "r²SCAN+rVV10": 0.02, "HSE06-D3(BJ)": 0.1, "rev-vdW-DF2": 0.23, "RPBE": 1.29, "ωB97M-V": 0.07}, {"member": "HCl", "note": "F* + HCl → Cl* + HF. H goes to a terminal F of the same Hf atom. In r²SCAN+rVV10 this path's own products lie 0.4 eV above the saddle.", "r²SCAN+rVV10": -0.13, "HSE06-D3(BJ)": -0.01, "rev-vdW-DF2": 0.01, "RPBE": 0.51, "ωB97M-V": 0.01}, {"member": "NbCl₅", "note": "F* + NbCl₅ → Cl* + NbFCl₄. Nb goes to a terminal F of the same Hf atom. The Nb–F bond is already made at the path's start, and its forming may have a barrier. In r²SCAN+rVV10 this path's own products lie 0.9 eV above the saddle.", "r²SCAN+rVV10": -0.92, "HSE06-D3(BJ)": -0.88, "rev-vdW-DF2": -0.58, "RPBE": 0.58, "ωB97M-V": -1.0}, {"member": "SOCl₂", "note": "F* + SOCl₂ → Cl* + SOFCl. S goes to a terminal F of the same Hf atom. In r²SCAN+rVV10 this path's own products lie 0.2 eV above the saddle. No path was converged up to one of its minima, so a higher saddle may lie there. In r²SCAN+rVV10 another proposed path, which wasn't followed, has a saddle 0.2 eV lower. Its own record lists a doubt.", "r²SCAN+rVV10": 0.03, "HSE06-D3(BJ)": 0.21, "rev-vdW-DF2": 0.2, "RPBE": 1.12, "ωB97M-V": -0.04}, {"member": "SiCl(CH₃)₃", "note": "F* + SiCl(CH₃)₃ → Cl* + SiF(CH₃)₃. Si goes to a terminal F of the same Hf atom.", "r²SCAN+rVV10": -0.13, "HSE06-D3(BJ)": -0.07, "rev-vdW-DF2": 0.05, "RPBE": 1.06, "ωB97M-V": -0.19}, {"member": "SiCl₂(CH₃)₂", "note": "F* + SiCl₂(CH₃)₂ → Cl* + SiFCl(CH₃)₂. Si goes to a terminal F of the same Hf atom.", "r²SCAN+rVV10": -0.06, "HSE06-D3(BJ)": -0.01, "rev-vdW-DF2": 0.12, "RPBE": 1.19, "ωB97M-V": -0.08}, {"member": "SiCl₃(CH₃)", "note": "F* + SiCl₃(CH₃) → Cl* + SiFCl₂(CH₃). Si goes to a terminal F of the same Hf atom.", "r²SCAN+rVV10": 0.09, "HSE06-D3(BJ)": 0.13, "rev-vdW-DF2": 0.26, "RPBE": 1.32, "ωB97M-V": 0.08}, {"member": "SiCl₄", "note": "F* + SiCl₄ → Cl* + SiFCl₃. Si goes to a terminal F of the same Hf atom.", "r²SCAN+rVV10": 0.24, "HSE06-D3(BJ)": 0.27, "rev-vdW-DF2": 0.42, "RPBE": 1.44, "ωB97M-V": 0.24}, {"member": "SiHCl(CH₃)₂", "note": "F* + SiHCl(CH₃)₂ → Cl* + SiHF(CH₃)₂. Si goes to a terminal F of the same Hf atom.", "r²SCAN+rVV10": -0.17, "HSE06-D3(BJ)": -0.12, "rev-vdW-DF2": 0.0, "RPBE": 1.0, "ωB97M-V": -0.2}, {"member": "SnCl₄", "note": "F* + SnCl₄ → Cl* + SnFCl₃. Sn goes to a terminal F of the same Hf atom. The Sn–F bond is already made at the path's start, and its forming may have a barrier. In r²SCAN+rVV10 this path's own products lie 0.9 eV above the saddle.", "r²SCAN+rVV10": -0.34, "HSE06-D3(BJ)": -0.25, "rev-vdW-DF2": -0.01, "RPBE": 1.05, "ωB97M-V": -0.35}, {"member": "TiCl₄", "note": "F* + TiCl₄ → Cl* + TiFCl₃. Ti goes to a terminal F of the same Hf atom. The Ti–F bond is already made at the path's start, and its forming may have a barrier. In r²SCAN+rVV10 this path's own products lie 0.6 eV above the saddle. Its own record lists a doubt. Its saddle is very loose, or another motion's.", "r²SCAN+rVV10": -0.6, "HSE06-D3(BJ)": -0.57, "rev-vdW-DF2": -0.25, "RPBE": 0.96, "ωB97M-V": -0.63}, {"member": "WCl₆", "note": "F* + WCl₆ → Cl* + WFCl₅. W goes to a terminal F of the same Hf atom.", "r²SCAN+rVV10": -0.1, "HSE06-D3(BJ)": -0.1, "rev-vdW-DF2": 0.17, "RPBE": 1.39, "ωB97M-V": -0.27}], "agreement": {"margin": 0.03, "all methods but RPBE": {"on_each_member's_sign": {"agree": 9, "disagree": 5, "too_close_to_tell": 4}, "on_each_pair's_order": {"agree": 127, "disagree": 14, "too_close_to_tell": 12}}, "all methods": {"on_each_member's_sign": {"agree": 4, "disagree": 12, "too_close_to_tell": 2}, "on_each_pair's_order": {"agree": 118, "disagree": 26, "too_close_to_tell": 9}}, "HSE06-D3(BJ) against r²SCAN+rVV10": {"on_each_member's_sign": {"agree": 13, "disagree": 1, "too_close_to_tell": 4}, "on_each_pair's_order": {"agree": 136, "disagree": 5, "too_close_to_tell": 12}, "mean_difference": 0.0856, "mean_absolute_difference_as_percent_of_the_mean_size": 17.6, "mean_absolute_difference_in_changes_between_members_as_percent_of_their_mean_size": 10.6}, "rev-vdW-DF2 against r²SCAN+rVV10": {"on_each_member's_sign": {"agree": 9, "disagree": 4, "too_close_to_tell": 5}, "on_each_pair's_order": {"agree": 135, "disagree": 3, "too_close_to_tell": 15}, "mean_difference": 0.261, "mean_absolute_difference_as_percent_of_the_mean_size": 53.6, "mean_absolute_difference_in_changes_between_members_as_percent_of_their_mean_size": 16.7}, "ωB97M-V against r²SCAN+rVV10": {"on_each_member's_sign": {"agree": 14, "disagree": 1, "too_close_to_tell": 3}, "on_each_pair's_order": {"agree": 133, "disagree": 8, "too_close_to_tell": 12}, "mean_difference": -0.00389, "mean_absolute_difference_as_percent_of_the_mean_size": 11.5, "mean_absolute_difference_in_changes_between_members_as_percent_of_their_mean_size": 14.0}, "RPBE against r²SCAN+rVV10": {"on_each_member's_sign": {"agree": 4, "disagree": 11, "too_close_to_tell": 3}, "on_each_pair's_order": {"agree": 125, "disagree": 17, "too_close_to_tell": 11}, "mean_difference": 1.29, "mean_absolute_difference_as_percent_of_the_mean_size": 265.8, "mean_absolute_difference_in_changes_between_members_as_percent_of_their_mean_size": 39.5}}}, {"quantity": "the adsorption energy, in eV", "methods_and_checks": ["A model of a step in thermal atomic layer etching. Materials and reagents are varied systematically, so this pair needn't be a known or workable etch. A star marks what is bound to the surface. Each gas is the one written molecule, though some would condense or form dimers, as those of Al and Ga do strongly. Plane-wave PAW DFT on slabs in the DFT code, with no zero-point terms. A learned potential proposed the structures, r²SCAN+rVV10 converged them, and any other method is a single point on those. This sort missed our check against the temperatures at which chlorosilanes begin to exchange Cl for F on fluoride powders, which tests only an order. Over 14 cases, the path's highest point over the free reagent in r²SCAN+rVV10 put 16 of 22 like pairs (73%) in the measured order, where the mark was 75% and chance gives 50%. No other reagent or sort of surface was tested. Si(CH₃)₄, which doesn't react, lay above SiCl₄ on 5 of the 5 fluorides that have both values, where the mark was 5 of 6. No single step's measured barrier was found. RPBE has no dispersion term, so can put a state that dispersion binds, as it does a large adsorbed molecule, far too high. The methods' agreement is therefore also counted without it. A search with twice the effort and another seed led DFT to a highest saddle or a product over 0.1 eV lower in 8 of 28 repeated cases (by up to 1.19 eV), and to another sort of outcome in 3. On bare oxides alone, it found a lower one in 4 of 7. "], "members": [{"member": "AlCl(CH₃)₂", "note": "F* + AlCl(CH₃)₂ → Cl* + AlF(CH₃)₂. The gas is bound as an adduct, by its Al to the surface's F.", "r²SCAN+rVV10": -1.85, "HSE06-D3(BJ)": -1.74, "rev-vdW-DF2": -1.45, "RPBE": -0.3, "ωB97M-V": -1.82}, {"member": "AlCl₂(CH₃)", "note": "F* + AlCl₂(CH₃) → Cl* + AlFCl(CH₃). The gas is bound as an adduct, by its Al to the surface's F. A ligand has all but passed to the surface. Its own record lists a doubt.", "r²SCAN+rVV10": -1.9, "HSE06-D3(BJ)": -1.72, "rev-vdW-DF2": -1.41, "RPBE": -0.03, "ωB97M-V": -1.88}, {"member": "AlCl₃", "note": "F* + AlCl₃ → Cl* + AlFCl₂. The gas is bound as an adduct, by its Al to the surface's F.", "r²SCAN+rVV10": -1.8, "HSE06-D3(BJ)": -1.71, "rev-vdW-DF2": -1.42, "RPBE": -0.39, "ωB97M-V": -1.79}, {"member": "BCl₃", "note": "F* + BCl₃ → Cl* + BFCl₂.", "r²SCAN+rVV10": -0.6, "HSE06-D3(BJ)": -0.5, "rev-vdW-DF2": -0.37, "RPBE": 0.53, "ωB97M-V": -0.61}, {"member": "BF₂Cl", "note": "F* + BF₂Cl → Cl* + BF₃. The gas is bound as an adduct, by its B to the surface's F.", "r²SCAN+rVV10": -0.89, "HSE06-D3(BJ)": -0.61, "rev-vdW-DF2": -0.44, "RPBE": 0.67, "ωB97M-V": -0.84}, {"member": "CCl₄", "note": "F* + CCl₄ → Cl* + CFCl₃.", "r²SCAN+rVV10": -0.63, "HSE06-D3(BJ)": -0.48, "rev-vdW-DF2": -0.38, "RPBE": 0.68, "ωB97M-V": -0.58}, {"member": "GaCl₃", "note": "F* + GaCl₃ → Cl* + GaFCl₂. The gas is bound as an adduct, by its Ga to the surface's F.", "r²SCAN+rVV10": -1.37, "HSE06-D3(BJ)": -1.26, "rev-vdW-DF2": -0.98, "RPBE": 0.05, "ωB97M-V": -1.36}, {"member": "GeCl₄", "note": "F* + GeCl₄ → Cl* + GeFCl₃.", "r²SCAN+rVV10": -0.64, "HSE06-D3(BJ)": -0.6, "rev-vdW-DF2": -0.41, "RPBE": 0.62, "ωB97M-V": -0.66}, {"member": "HCl", "note": "F* + HCl → Cl* + HF.", "r²SCAN+rVV10": -0.72, "HSE06-D3(BJ)": -0.6, "rev-vdW-DF2": -0.53, "RPBE": 0.15, "ωB97M-V": -0.66}, {"member": "NbCl₅", "note": "F* + NbCl₅ → Cl* + NbFCl₄. The gas is bound as an adduct, by its Nb to the surface's F.", "r²SCAN+rVV10": -1.34, "HSE06-D3(BJ)": -1.26, "rev-vdW-DF2": -0.96, "RPBE": 0.34, "ωB97M-V": -1.4}, {"member": "SOCl₂", "note": "F* + SOCl₂ → Cl* + SOFCl. Its own record lists a doubt.", "r²SCAN+rVV10": -1.2, "HSE06-D3(BJ)": -1.13, "rev-vdW-DF2": -0.86, "RPBE": 0.24, "ωB97M-V": -1.33}, {"member": "SiCl(CH₃)₃", "note": "F* + SiCl(CH₃)₃ → Cl* + SiF(CH₃)₃.", "r²SCAN+rVV10": -1.13, "HSE06-D3(BJ)": -1.08, "rev-vdW-DF2": -0.9, "RPBE": 0.21, "ωB97M-V": -1.18}, {"member": "SiCl₂(CH₃)₂", "note": "F* + SiCl₂(CH₃)₂ → Cl* + SiFCl(CH₃)₂.", "r²SCAN+rVV10": -0.96, "HSE06-D3(BJ)": -0.9, "rev-vdW-DF2": -0.72, "RPBE": 0.37, "ωB97M-V": -0.99}, {"member": "SiCl₃(CH₃)", "note": "F* + SiCl₃(CH₃) → Cl* + SiFCl₂(CH₃).", "r²SCAN+rVV10": -0.77, "HSE06-D3(BJ)": -0.72, "rev-vdW-DF2": -0.54, "RPBE": 0.52, "ωB97M-V": -0.79}, {"member": "SiCl₄", "note": "F* + SiCl₄ → Cl* + SiFCl₃.", "r²SCAN+rVV10": -0.6, "HSE06-D3(BJ)": -0.57, "rev-vdW-DF2": -0.38, "RPBE": 0.64, "ωB97M-V": -0.62}, {"member": "SiHCl(CH₃)₂", "note": "F* + SiHCl(CH₃)₂ → Cl* + SiHF(CH₃)₂.", "r²SCAN+rVV10": -1.02, "HSE06-D3(BJ)": -0.95, "rev-vdW-DF2": -0.79, "RPBE": 0.24, "ωB97M-V": -1.06}, {"member": "SnCl₄", "note": "F* + SnCl₄ → Cl* + SnFCl₃. The gas is bound as an adduct, by its Sn to the surface's F.", "r²SCAN+rVV10": -0.8, "HSE06-D3(BJ)": -0.71, "rev-vdW-DF2": -0.49, "RPBE": 0.63, "ωB97M-V": -0.8}, {"member": "TiCl₄", "note": "F* + TiCl₄ → Cl* + TiFCl₃. The gas is bound as an adduct, by its Ti to the surface's F. A ligand has all but passed to the surface. Its own record lists a doubt.", "r²SCAN+rVV10": -1.04, "HSE06-D3(BJ)": -0.97, "rev-vdW-DF2": -0.6, "RPBE": 0.7, "ωB97M-V": -1.02}, {"member": "WCl₆", "note": "F* + WCl₆ → Cl* + WFCl₅.", "r²SCAN+rVV10": -0.9, "HSE06-D3(BJ)": -0.93, "rev-vdW-DF2": -0.63, "RPBE": 0.57, "ωB97M-V": -0.98}], "agreement": {"margin": 0.03, "all methods but RPBE": {"on_each_member's_sign": {"agree": 19, "disagree": 0}, "on_each_pair's_order": {"agree": 145, "disagree": 7, "too_close_to_tell": 19}}, "all methods": {"on_each_member's_sign": {"agree": 2, "disagree": 16, "too_close_to_tell": 1}, "on_each_pair's_order": {"agree": 115, "disagree": 34, "too_close_to_tell": 22}}, "HSE06-D3(BJ) against r²SCAN+rVV10": {"on_each_member's_sign": {"agree": 19, "disagree": 0}, "on_each_pair's_order": {"agree": 151, "disagree": 2, "too_close_to_tell": 18}, "mean_difference": 0.0905, "mean_absolute_difference_as_percent_of_the_mean_size": 8.8, "mean_absolute_difference_in_changes_between_members_as_percent_of_their_mean_size": 14.4}, "rev-vdW-DF2 against r²SCAN+rVV10": {"on_each_member's_sign": {"agree": 19, "disagree": 0}, "on_each_pair's_order": {"agree": 150, "disagree": 7, "too_close_to_tell": 14}, "mean_difference": 0.311, "mean_absolute_difference_as_percent_of_the_mean_size": 29.3, "mean_absolute_difference_in_changes_between_members_as_percent_of_their_mean_size": 22.6}, "ωB97M-V against r²SCAN+rVV10": {"on_each_member's_sign": {"agree": 19, "disagree": 0}, "on_each_pair's_order": {"agree": 158, "disagree": 0, "too_close_to_tell": 13}, "mean_difference": -0.0111, "mean_absolute_difference_as_percent_of_the_mean_size": 3.5, "mean_absolute_difference_in_changes_between_members_as_percent_of_their_mean_size": 11.5}, "RPBE against r²SCAN+rVV10": {"on_each_member's_sign": {"agree": 2, "disagree": 16, "too_close_to_tell": 1}, "on_each_pair's_order": {"agree": 120, "disagree": 31, "too_close_to_tell": 20}, "mean_difference": 1.4, "mean_absolute_difference_as_percent_of_the_mean_size": 131.9, "mean_absolute_difference_in_changes_between_members_as_percent_of_their_mean_size": 53.3}}}, {"quantity": "the reaction energy, in eV", "methods_and_checks": ["A model of a step in thermal atomic layer etching. Materials and reagents are varied systematically, so this pair needn't be a known or workable etch. A star marks what is bound to the surface. Each gas is the one written molecule, though some would condense or form dimers, as those of Al and Ga do strongly. Plane-wave PAW DFT on slabs in the DFT code, with no zero-point terms. A learned potential proposed the structures, r²SCAN+rVV10 converged them, and any other method is a single point on those. This sort missed our check against the temperatures at which chlorosilanes begin to exchange Cl for F on fluoride powders, which tests only an order. Over 14 cases, the path's highest point over the free reagent in r²SCAN+rVV10 put 16 of 22 like pairs (73%) in the measured order, where the mark was 75% and chance gives 50%. No other reagent or sort of surface was tested. Si(CH₃)₄, which doesn't react, lay above SiCl₄ on 5 of the 5 fluorides that have both values, where the mark was 5 of 6. No single step's measured barrier was found. RPBE has no dispersion term, so can put a state that dispersion binds, as it does a large adsorbed molecule, far too high. The methods' agreement is therefore also counted without it. A search with twice the effort and another seed led DFT to a highest saddle or a product over 0.1 eV lower in 8 of 28 repeated cases (by up to 1.19 eV), and to another sort of outcome in 3. On bare oxides alone, it found a lower one in 4 of 7. "], "members": [{"member": "AlCl(CH₃)₂", "note": "F* + AlCl(CH₃)₂ → Cl* + AlF(CH₃)₂.", "r²SCAN+rVV10": 0.02, "HSE06-D3(BJ)": 0.0, "rev-vdW-DF2": 0.01, "RPBE": 0.15, "ωB97M-V": 0.01}, {"member": "AlCl₂(CH₃)", "note": "F* + AlCl₂(CH₃) → Cl* + AlFCl(CH₃). Its own record lists a doubt.", "r²SCAN+rVV10": 0.0, "HSE06-D3(BJ)": -0.02, "rev-vdW-DF2": -0.01, "RPBE": 0.13, "ωB97M-V": -0.01}, {"member": "AlCl₃", "note": "F* + AlCl₃ → Cl* + AlFCl₂.", "r²SCAN+rVV10": 0.0, "HSE06-D3(BJ)": -0.01, "rev-vdW-DF2": 0.01, "RPBE": 0.14, "ωB97M-V": 0.0}, {"member": "BCl₃", "note": "F* + BCl₃ → Cl* + BFCl₂.", "r²SCAN+rVV10": -0.37, "HSE06-D3(BJ)": -0.39, "rev-vdW-DF2": -0.3, "RPBE": -0.18, "ωB97M-V": -0.39}, {"member": "BF₂Cl", "note": "F* + BF₂Cl → Cl* + BF₃.", "r²SCAN+rVV10": -0.4, "HSE06-D3(BJ)": -0.46, "rev-vdW-DF2": -0.34, "RPBE": -0.2, "ωB97M-V": -0.42}, {"member": "CCl₄", "note": "F* + CCl₄ → Cl* + CFCl₃.", "r²SCAN+rVV10": -0.02, "HSE06-D3(BJ)": -0.03, "rev-vdW-DF2": 0.08, "RPBE": 0.14, "ωB97M-V": 0.01}, {"member": "GaCl₃", "note": "F* + GaCl₃ → Cl* + GaFCl₂.", "r²SCAN+rVV10": 0.59, "HSE06-D3(BJ)": 0.57, "rev-vdW-DF2": 0.59, "RPBE": 0.69, "ωB97M-V": 0.59}, {"member": "GeCl₄", "note": "F* + GeCl₄ → Cl* + GeFCl₃.", "r²SCAN+rVV10": 0.31, "HSE06-D3(BJ)": 0.32, "rev-vdW-DF2": 0.37, "RPBE": 0.45, "ωB97M-V": 0.32}, {"member": "HCl", "note": "F* + HCl → Cl* + HF.", "r²SCAN+rVV10": 0.24, "HSE06-D3(BJ)": 0.15, "rev-vdW-DF2": 0.25, "RPBE": 0.36, "ωB97M-V": 0.22}, {"member": "NbCl₅", "note": "F* + NbCl₅ → Cl* + NbFCl₄.", "r²SCAN+rVV10": -0.01, "HSE06-D3(BJ)": 0.01, "rev-vdW-DF2": 0.03, "RPBE": 0.1, "ωB97M-V": -0.06}, {"member": "SOCl₂", "note": "F* + SOCl₂ → Cl* + SOFCl. Its own record lists a doubt.", "r²SCAN+rVV10": 0.19, "HSE06-D3(BJ)": 0.13, "rev-vdW-DF2": 0.27, "RPBE": 0.37, "ωB97M-V": 0.07}, {"member": "SiCl(CH₃)₃", "note": "F* + SiCl(CH₃)₃ → Cl* + SiF(CH₃)₃.", "r²SCAN+rVV10": -0.16, "HSE06-D3(BJ)": -0.15, "rev-vdW-DF2": -0.11, "RPBE": 0.01, "ωB97M-V": -0.16}, {"member": "SiCl₂(CH₃)₂", "note": "F* + SiCl₂(CH₃)₂ → Cl* + SiFCl(CH₃)₂.", "r²SCAN+rVV10": -0.23, "HSE06-D3(BJ)": -0.22, "rev-vdW-DF2": -0.17, "RPBE": -0.05, "ωB97M-V": -0.23}, {"member": "SiCl₃(CH₃)", "note": "F* + SiCl₃(CH₃) → Cl* + SiFCl₂(CH₃).", "r²SCAN+rVV10": -0.28, "HSE06-D3(BJ)": -0.27, "rev-vdW-DF2": -0.22, "RPBE": -0.09, "ωB97M-V": -0.28}, {"member": "SiCl₄", "note": "F* + SiCl₄ → Cl* + SiFCl₃.", "r²SCAN+rVV10": -0.3, "HSE06-D3(BJ)": -0.29, "rev-vdW-DF2": -0.23, "RPBE": -0.1, "ωB97M-V": -0.3}, {"member": "SiHCl(CH₃)₂", "note": "F* + SiHCl(CH₃)₂ → Cl* + SiHF(CH₃)₂.", "r²SCAN+rVV10": -0.15, "HSE06-D3(BJ)": -0.15, "rev-vdW-DF2": -0.11, "RPBE": 0.03, "ωB97M-V": -0.16}, {"member": "SnCl₄", "note": "F* + SnCl₄ → Cl* + SnFCl₃.", "r²SCAN+rVV10": 0.56, "HSE06-D3(BJ)": 0.58, "rev-vdW-DF2": 0.58, "RPBE": 0.65, "ωB97M-V": 0.58}, {"member": "TiCl₄", "note": "F* + TiCl₄ → Cl* + TiFCl₃. Its own record lists a doubt.", "r²SCAN+rVV10": 0.02, "HSE06-D3(BJ)": 0.01, "rev-vdW-DF2": 0.05, "RPBE": 0.11, "ωB97M-V": -0.02}, {"member": "WCl₆", "note": "F* + WCl₆ → Cl* + WFCl₅.", "r²SCAN+rVV10": -0.02, "HSE06-D3(BJ)": 0.02, "rev-vdW-DF2": 0.05, "RPBE": 0.1, "ωB97M-V": -0.06}], "agreement": {"margin": 0.03, "all methods but RPBE": {"on_each_member's_sign": {"agree": 12, "disagree": 1, "too_close_to_tell": 6}, "on_each_pair's_order": {"agree": 145, "disagree": 7, "too_close_to_tell": 19}}, "all methods": {"on_each_member's_sign": {"agree": 10, "disagree": 2, "too_close_to_tell": 7}, "on_each_pair's_order": {"agree": 145, "disagree": 8, "too_close_to_tell": 18}}, "HSE06-D3(BJ) against r²SCAN+rVV10": {"on_each_member's_sign": {"agree": 12, "disagree": 0, "too_close_to_tell": 7}, "on_each_pair's_order": {"agree": 146, "disagree": 0, "too_close_to_tell": 25}, "mean_difference": -0.01, "mean_absolute_difference_as_percent_of_the_mean_size": 11.6, "mean_absolute_difference_in_changes_between_members_as_percent_of_their_mean_size": 10.9}, "rev-vdW-DF2 against r²SCAN+rVV10": {"on_each_member's_sign": {"agree": 12, "disagree": 0, "too_close_to_tell": 7}, "on_each_pair's_order": {"agree": 145, "disagree": 2, "too_close_to_tell": 24}, "mean_difference": 0.0426, "mean_absolute_difference_as_percent_of_the_mean_size": 22.0, "mean_absolute_difference_in_changes_between_members_as_percent_of_their_mean_size": 11.7}, "ωB97M-V against r²SCAN+rVV10": {"on_each_member's_sign": {"agree": 12, "disagree": 0, "too_close_to_tell": 7}, "on_each_pair's_order": {"agree": 148, "disagree": 0, "too_close_to_tell": 23}, "mean_difference": -0.0147, "mean_absolute_difference_as_percent_of_the_mean_size": 10.3, "mean_absolute_difference_in_changes_between_members_as_percent_of_their_mean_size": 10.2}, "RPBE against r²SCAN+rVV10": {"on_each_member's_sign": {"agree": 10, "disagree": 0, "too_close_to_tell": 9}, "on_each_pair's_order": {"agree": 146, "disagree": 0, "too_close_to_tell": 25}, "mean_difference": 0.148, "mean_absolute_difference_as_percent_of_the_mean_size": 72.9, "mean_absolute_difference_in_changes_between_members_as_percent_of_their_mean_size": 13.9}}}]}